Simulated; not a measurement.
{"formula": "MnNi4Al", "space_group": "C2/m", "property": "magnetic ground state among collinear orders", "method": {"name": "r²SCAN", "program": "dft", "known_error": "On metals of V to Ni other than oxides and halides in our tests, it told rightly whether a magnet has a net moment or is an antiferromagnet in 82 of 96, made strong magnets' net moments 14% too large on average, and gave moments to 13 of 22 that have no magnetic order. Its competing phases and elements may have used any of our builds. Put on one zero, their energies agreed within 0.13 meV per atom in nine of ten, but about one magnetic run in fifty ended in another state."}, "notes": ["The moments are spins alone, and a site's is that within a sphere whose radius is about 0.4 of its atom's shortest bond.", "A label such as Ni1 counts that element's sites, in the structure's order.", "Plain r²SCAN's moments in the antiferromagnetic metals that we tested were about right where the measured ones are large, but 1 to 2 μB too high where those are about 2 μB or less. Plain r²SCAN also gives moments, small or large, to many metals that have no magnetic order."], "caution": "Some of these results are doubtful; see the notes after them.", "values": {"magnetic_order": "antiferromagnetic", "kind_of_order_is_decided_in_this_method": true, "net_moment_μB_per_formula_unit": 0.0, "site_moments_μB": {"Mn": [3.44, -3.44], "Ni1": [0.25, -0.25], "Ni2": [0.32, -0.32], "Al": [0.03, -0.03]}, "list_of_orders": [{"order": "the ground state's order (spins opposed in none of the Mn–Mn pairs at 3.39 Å, all at 4.42 Å and none at 5.20 Å)", "energy_meV_per_magnetic_atom": -58}, {"order": "spins opposed in none of the Mn–Mn pairs at 3.39 Å, all at 4.42 Å and all at 5.20 Å", "energy_meV_per_magnetic_atom": -21}, {"order": "parallel spins", "energy_meV_per_magnetic_atom": 0}, {"order": "spins opposed in half of the Mn–Mn pairs at 3.39 Å, 3/4 at 4.42 Å and all at 5.20 Å", "energy_meV_per_magnetic_atom": 47}, {"order": "spins opposed in all of the Mn–Mn pairs at 3.39 Å, half at 4.42 Å and all at 5.20 Å", "energy_meV_per_magnetic_atom": 123}]}, "structure": {"cell": {"a": 8.085, "b": 3.413, "c": 5.189, "beta": 108.38}, "sites": [["Mn", "2a", 0, 0, 0], ["Ni", "4i", 0.3321, 0, 0.1661], ["Ni", "4i", 0.3345, 0, 0.6648], ["Al", "2c", 0, 0, 0.5]], "relaxed_in": "r²SCAN", "starting_structure": "a calculated one from the Alexandria database"}, "ground_state": {"method": "r²SCAN", "program": "dft", "energy_above_hull_meV_per_atom": 88}, "notes_on_the_results": {"notes": ["By their coarse meshes of k-points, the list's energies can be several meV off.", "Spins are parallel out to 3.41 Å, and opposed in all of the Mn–Mn pairs at 4.39 Å and in none at 5.19 Å. The spins form alternating (100) layers, 3.8 Å apart.", "This is the lowest state found from nine collinear starts. The list's distances and energies, per Mn, are from rougher runs with fewer k-points, on the structure relaxed from parallel spins. With the two compared states relaxed and with the full k-points, this state lies 62 meV per Mn below parallel spins. The list leaves out further states, from +74 up."]}}